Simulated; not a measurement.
{"formula": "BaGe3", "space_group": "P6_3/mmc", "property": "phonon-limited electrical resistivity", "method": {"name": "An attempt at harmonic phonons and their coupling to the electrons by linear response in r²SCAN, without spin–orbit coupling, and then at the Boltzmann equation, whose result our own script scales to the converged plasma energy", "program": "dft", "known_error": "In our tests, several metals that have been made had an imaginary phonon in PBEsol, and of the 48 that didn't, three had one in r²SCAN."}, "notes": ["The DFT code relaxed the crystal again in r²SCAN, where its volume is the same. Linear response gave its harmonic phonons and their coupling to the electrons, on a mesh that stands for a supercell 15 Å wide. The electrons' smearing of 0.4 eV, with which the phonons were calculated, can hide a weak charge-density wave. For the sums over the Fermi surface, the phonons and their coupling were interpolated onto a much denser mesh."], "caution": "Some of these results are doubtful; see the notes after them.", "structure": {"cell": {"a": 6.849, "c": 5.131}, "sites": [["Ba", "2c", "1/3", "2/3", 0.25], ["Ge", "6h", 0.8746, 0.7492, 0.25]], "relaxed_in": "r²SCAN", "starting_structure": "a calculated one from the Materials Project"}, "values": {"resistivity_300K_microohm_cm": null}, "ground_state": {"method": "r²SCAN", "program": "dft", "energy_above_hull_meV_per_atom": 83, "magnetic_order": "none"}, "notes_on_the_results": {"notes": ["No value is given. Its phonons are real at the calculated wavevectors but come out imaginary between them, as they do in a crystal that is nearly unstable, or on a mesh that is too coarse. There were 2 runs, in which the phonons' mesh, the k-points and the Fermi surface's mesh stood for supercells of the following widths. At 14, 27 and 82 Å, some phonons came out imaginary between the calculated wavevectors, and λ was 1.31. At 15, 31 and 92 Å, some phonons came out imaginary between the calculated wavevectors, and λ was 1.20. No larger mesh was tried, by our limits on a calculation's memory and time.", "The run's numbers follow all the same. They may be far off.", "By the Boltzmann equation, phonons give a perfect crystal 69.7 μΩ cm at 300 K, as the inverse of its mean conductivity. It is 140 in the plane of a and b, and 34.8 along c.", "Carriers, in r²SCAN: a plasma energy of 5.65 eV, 0.28 states per eV per atom at the Fermi level, and a root mean square speed of 1.06 × 10⁶ m/s. The plasma energy is a root mean square over directions. It is 2.51 in the plane of a and b, and 9.11 along c. The density of states is averaged over much less than 0.1 eV, and a mean over that range differs from it.", "Scattering: λ = 1.20, and λ_tr = 2.01 with each collision counted by how much it turns the current. Half of λ_tr comes from phonons under 5.0 meV. The lifetime, by Drude's formula, is 2.20 fs.", "In μΩ cm, the resistivity is 1207 λ_tr over the square of the plasma energy in eV, times 0.99 for how fully 300 K excites the phonons, and times 0.92 for the rest: the current favours the states that scatter least, and the bands change within kT of the Fermi level. With only the temperature and the phonons' excitation changed, as in Ziman's formula, it rises by 0.339% per K at 300 K, and falls to 16.0 μΩ cm at 77 K, where that formula errs high. Half of the resistivity at 77 K comes from phonons under 4.9 meV.", "The mean free path, weighted by the current, is 3.51 nm. A square wire 8 nm wide along c, the best of three directions at right angles, would have 36.1 μΩ cm, if its walls scatter every electron diffusely. Wires in other directions may differ: in our two tests on cubic metals, they gave up to 7% more in NiAl, and about twice as much in ReO₃.", "By Drude's formula, the resistivity is scaled from the plasma energy on the Fermi surface's mesh to the converged one. The mean free path isn't scaled, and its change with the mesh isn't given. With an eighth of the points on the mesh for the Fermi surface, the resistivity comes out 2% higher, and changes by up to 3% along single directions, and the wire's differs by 3%. The full mesh's density of states is within 3% of the converged one. These numbers are from the run at 15, 31 and 92 Å. At q = (0, 0, 0.5) and q = (0.5, 0, 0.5) in the reciprocal axes of the cell that is given, where a distortion would double the primitive cell, the phonons are merely interpolated, so an instability there could be missed. The usual correction of the interpolated phonons, from a finer mesh of k-points, couldn't be had, so they are interpolated plainly, which can put λ a fifth or more off.", "The remaining notes are on the crystal's structure and ground state.", "Learned potentials relaxed some other structures of this formula and put them higher, and DFT didn't calculate them, so one may still be lower."]}, "run_times": {"this_property": ["r²SCAN single point, 2 runs (8 atoms): 5 s (80 k-points) and 21 s (490 k-points) on 4 vCPUs (Intel Xeon).", "r²SCAN relaxation, 2 runs (8 atoms): 22 s (288 k-points, 5 steps) and 36 s (490 k-points, 7 steps) on 4 vCPUs (Intel Xeon).", "r²SCAN DFPT electron–phonon coupling with its ground state, Boltzmann resistivity and Eliashberg equations (8 atoms, 96 k-points, 12-point q-mesh, 2,592-point fine k- and q-mesh): 5.5 min on 16 vCPUs (AMD EPYC).", "r²SCAN DFPT electron–phonon coupling with its ground state, Boltzmann resistivity and Eliashberg equations (8 atoms, 6×6×6 k-mesh, 3×3×3 q-mesh, 18×18×18 fine k- and q-mesh): 7.1 min on 60 vCPUs (AMD EPYC).", "Together these used 8.7 vCPU-hours."]}}